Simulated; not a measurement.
{"formula": "Li2UBr6", "space_group": "C2/m", "property": "lattice thermal conductivity", "of": {"temperature_K": 600}, "method": {"name": "the phonons' Boltzmann equation with three-phonon, four-phonon and isotope scattering but none by spins, and wave-like tunnelling between branches, on forces from r²SCAN+U", "program": "The DFT code, phono3py 4.13 and FourPhonon 1.3, with our own scripts for the force constants", "known_error": "In our tests near 300 K, some in PBEsol, crystals that were too anharmonic for this method or had imaginary modes came out at 0.3 to 4 times the measured value."}, "notes": ["The crystal is taken as perfectly ordered, and any mixing of its elements on one kind of site, as in a solid solution, would usually lower the conductivity, and greatly if their masses differ widely.", "The forces are those of the ferromagnetic state that was calculated, at 0 K. Heat that the spins carry is left out, and so is their scattering of phonons. That scattering would lower the lattice's part, above all where the spins are disordered. In our test at 300 K, MnF₂, MnO and MnTe, and NiO and Fe₂O₃ with a U, came out at 0.7 to 1.4 times their measured conductivities, but Cr₂O₃ at 3.4 times.", "An element's sites are numbered in the order in which the structure lists them.", "Wavevectors q are in the reciprocal axes of the conventional cell. After ≡ comes the shortest equivalent one.", "The vibrations are calculated without spin–orbit coupling, which can shift them with such heavy atoms.", "The remaining notes are on the crystal's structure and ground state.", "The ground state's moments on uranium are the spins alone, without the orbital moments that spin–orbit coupling brings. The real moments on uranium, and their order, may be quite different, or they may vanish.", "In our tests on UO₂, CeO₂ and CeF₃, the gap in r²SCAN+U was about 1 to 3 eV too narrow (against the measured gaps in Chen and Kaltsoyannis, J. Phys. Chem. C 126, 11426, 2022; Lukens et al., Chemical Science, 2023; and Itoh et al., Journal of Luminescence, 2009).", "With spin–orbit coupling a gap in r²SCAN+U is usually too narrow, so it needn't be nearer the real one than the gap without.", "r²SCAN+U can choose the wrong magnetic order, or give one to a crystal that really has none."], "caution": "Some of these results are doubtful; see the notes after them.", "structure": {"cell": {"a": 7.007, "b": 11.881, "c": 6.995, "beta": 110.96}, "sites": [["Li", "4g", 0, 0.1566, 0], ["U", "2c", 0, 0, 0.5], ["Br", "4i", 0.24, 0, 0.2535], ["Br", "8j", 0.2315, 0.1655, 0.7641]], "relaxed_in": "r²SCAN+U (U = 1 eV on uranium)", "starting_structure": "a calculated one from the Open Quantum Materials Database"}, "values": {"conductivity_W_per_m_K": null}, "ground_state": {"method": "r²SCAN+U", "program": "dft", "energy_above_hull_meV_per_atom": 22, "magnetic_order": "ferromagnetic", "kind_of_order_is_decided_in_this_method": false}, "notes_on_the_results": {"notes": ["The conductivity isn't settled, since in displacements as large as thermal motion's at 600 K the cubic forces are 35.6% of the harmonic ones, and we trust force constants of the lattice at rest only up to 30%. The fitted force constants give no imaginary phonon.", "Its phonons' widths are on average 48.0% of their frequencies, counting none as over 100%, where we trust this perturbation theory only up to 8%. Without four-phonon scattering, whose calculated rates are unsure once they are so high, the mean width would be 21.1%. The solution itself came to 0.28 W/(m K), as a mean over directions. That and the figures below may be far off, and count as no values. In our tests, crystals that were too anharmonic mostly came out at 0.4 to 0.9 times their measured conductivities, but CuI at 4 times. The force constants were fitted to the forces in 158 randomly displaced supercells, with Born charges found by perturbation theory with PBEsol+U, on the crystal as relaxed in that, with a U of 4 eV on uranium.", "By direction, the solution came to 0.22 W/(m K) along a, 0.26 along b and 0.37 along c, and its principal values are 0.22, 0.26 and 0.37. The lowest lies 8° from the normal to b and c.", "The heat capacity is 1.36 MJ/(m³ K). In displacements as large as classical thermal motion's, the cubic forces are 36% of the harmonic ones. The strongest bonds set that figure, which says little of a loosely held atom. Over all the modes, most of which carry little heat, the phonons' widths are on average 48.0% of their frequencies, and would be 21.1% without four-phonon scattering. Four-phonon collisions make 46% of the scattering of those that carry the heat.", "Half of the heat is carried by phonons below 23 cm⁻¹, and nine tenths below 67, in a spectrum that reaches 301 and whose widest gap runs from 101 to 124. Half is carried by free paths of over 2.2 nm, in modes that hold 1.2% of the heat capacity. Half is carried by phonons that are faster than 1.2 km/s, and half by those that live longer than 1.7 ps. These medians follow whichever modes still carry the heat, so more scattering can raise them.", "By frequency, in steps of 20 cm⁻¹ from zero, the shares of the heat are 42, 36, 10, 5, 1, 0, 0, 0 and 1%, with 4% above 180. By branch, counted from the lowest at each wavevector, the first 6 carry 25, 23, 25, 8, 3 and 2%, and the other 21 together 14%.", "These are the 8 modes with the largest shares of the heat on this mesh of 1,210 wavevectors, each with its number of equivalent wavevectors, its frequency, speed and lifetime, and their joint share: branch 3 at q = (1/11, 0, −1/11), ×2, 12 cm⁻¹, 2.7 km/s, 9.5 ps, 3.0%; branch 3 at q = (0, 0, 1/11), ×2, 13 cm⁻¹, 2.9 km/s, 8.5 ps, 3.0%; branch 3 at q = (1/11, 0, 0), ×2, 9 cm⁻¹, 2.0 km/s, 9.5 ps, 1.6%; branch 1 at q = (1/11, 0, −1/11), ×2, 6 cm⁻¹, 1.3 km/s, 18 ps, 1.4%; branch 1 at q = (0, 0, 1/11), ×2, 6 cm⁻¹, 1.3 km/s, 17 ps, 1.2%; branch 3 at q = (1/11, 1/5, −1/11), ×4, 18 cm⁻¹, 2.3 km/s, 2.7 ps, 1.2%; branch 1 at q = (1/11, 1/5, 0), ×4, 8 cm⁻¹, 1.2 km/s, 10.0 ps, 1.2%; branch 2 at q = (1/11, 0, −1/11), ×2, 7 cm⁻¹, 1.3 km/s, 15 ps, 1.2%. The modes nearest Γ also stand for the longer waves that the mesh misses, so their shares, and those of the lowest frequencies, depend on the mesh. The four-phonon rates are sampled at random, so the lifetime and share of a mode that is scattered mostly that way can be far off.", "It would be 35% higher without four-phonon scattering, the same with one isotope of each element, and the same by relaxation times, which treat every collision as resisting the flow. Tunnelling between modes gives 66% of it, or 0.19 W/(m K), which is left out of the shares of the heat above. Our own correction for the longest sound waves, which phono3py's mesh samples poorly, gives 3% of the conductivity. In grains of 100 nm, whose walls scatter every phonon, it is 0.28 W/(m K), or 100% as much. That includes 0.19 W/(m K) of tunnelling, which was calculated again with the walls' scattering added to the modes' widths. Of the heat in those grains, tunnelling aside, half is carried below 24 cm⁻¹ and nine tenths below 68, and the lowest three branches carry 71%. With tunnelling, the conductivity within such a grain is 0.22 W/(m K) along a, 0.26 along b and 0.36 along c. Tunnelling isn't calculated again for the mean values without four-phonon scattering and with one isotope of each element, but is held at 0.19 W/(m K).", "By the fitted force constants, the lowest optical mode at Γ is 33 cm⁻¹, with 100% of its kinetic energy on Br (100% on Br2); and the lowest mode of the waves that double the cell, at the zone-boundary point q = (1, 0, 0) ≡ (0, 1, 0), is 16 cm⁻¹, with 98% of its kinetic energy on Br (82% on Br2 and 16% on Br1). Under 40 cm⁻¹ the fit can be off by tens of cm⁻¹, and can hide a weak instability. A mode can be low because its atoms are heavy, so these shares needn't show which atom is held most loosely.", "At 600 K its phonons are strongly damped. Heat then also shifts their frequencies, which is left out, and can change the value by a third or more.", "A separate calculation of its harmonic spectrum, by frozen waves, found no imaginary mode at its own wavevectors.", "The remaining notes are on the crystal's structure and ground state.", "The crystal lies 22 meV per atom above another structure of this formula, one from the Materials Project in space group P-31c.", "The magnetic order is undecided, since the lowest states are too close to rank with confidence.", "The gap depends on the order: in r²SCAN+U and on the same k-points, another state, with opposed spins and no net moment, has a gap that is 0.14 eV wider."]}, "run_times": {"this_property": ["Drawing of randomly displaced supercells: 1 s on 4 vCPUs (AMD EPYC).", "r²SCAN+U single point, 158 runs (spin-polarised): from 71 s (27 atoms, 2×2×2 k-mesh) to 23 min (45 atoms, 6 k-points) on 16 vCPUs, summing to 8.2 h.", "r²SCAN+U single point, 4 runs (27 atoms, 6 k-points, spin-polarised): 3.1 to 3.8 min each on 4 vCPUs (AMD EPYC), summing to 14 min.", "PBEsol+U single point, 5 runs (9 atoms, spin-polarised): from 9 s (3×3×3 k-mesh, light settings) to 46 s (32 k-points) on 4 vCPUs (AMD EPYC), summing to 1.8 min.", "PBEsol+U single point, 2 runs (9 atoms, spin-polarised): 27 s (32 k-points) and 53 s (48 k-points) on 16 vCPUs (AMD EPYC).", "PBEsol+U search for the lowest filling of the orbitals, 3 runs (9 atoms, spin-polarised, light settings): from 8 s to 1.9 min (both of those: 18 k-points) on 4 vCPUs (AMD EPYC), summing to 3.2 min.", "PBEsol+U relaxation (9 atoms, 32 k-points, spin-polarised, 8 steps): 2.8 min on 4 vCPUs (AMD EPYC).", "PBEsol+U relaxation, 3 runs (9 atoms, spin-polarised): from 20 s (48 k-points, 2 steps) to 54 s (180 k-points, 2 steps) on 16 vCPUs (AMD EPYC), summing to 2.0 min.", "PBEsol+U single point, with its SCF unconverged (9 atoms, 48 k-points, spin-polarised): 87 s on 4 vCPUs (AMD EPYC).", "PBEsol+U single point with band energies, 2 runs (9 atoms, 180 k-points, spin-polarised): 23 s (bands at 16 k-points) and 29 s (bands at 114 k-points) on 16 vCPUs (AMD EPYC).", "PBEsol+U DFPT permittivity and Born charges with their ground state (9 atoms, 4×4×4 k-mesh, 4×4×4 k-mesh for the field's response in a reduced basis, 384-point k-mesh for the sum of the electric susceptibility, spin-polarised): 2.5 min on 16 vCPUs (Intel Xeon).", "phono3py and FourPhonon, phonon Boltzmann transport with three-phonon scattering and randomly sampled four-phonon processes, after a fit of force constants to given forces (9 atoms, 1,210 three-phonon q-points): 9.1 min on 16 vCPUs (AMD EPYC).", "Together these used 138 vCPU-hours."]}}